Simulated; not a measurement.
{"formula": "CsS2IO8", "space_group": "C2/m", "property": "electric field gradients and quadrupole couplings", "method": {"name": "r²SCAN", "program": "dft", "known_error": "In our tests on 74 crystals, 83 quadrupole couplings of various elements lay typically 10% from the measured ones, and within 25% four times in five, though small ones can be far off."}, "notes": ["The gradients are for atoms at rest. Vzz is the tensor's principal value of largest size. A coupling is the size of eQVzz/h, for the isotope's tabulated quadrupole moment Q (Stone, IAEA, INDC(NDS)-0833, 2021). A site's number counts its element's sites in the structure's order.", "Spin–orbit coupling is left out, which can move the gradients at and beside I. In our tests it moved some heavy elements' by next to nothing, and Bi's in Bi₂Se₃ by over half.", "The remaining notes are on the crystal's structure and ground state.", "The gap in r²SCAN is typically 20 to 30% too narrow, by our tests."], "values": {"sites": {"Cs": {"Vzz_1e21_V_per_m2": -2.29, "asymmetry": 0.37, "isotope": "133Cs", "quadrupole_coupling_size_MHz": 0.19, "highest_NQR_line_MHz": 0.04}, "S": {"Vzz_1e21_V_per_m2": -5.59, "asymmetry": 0.43, "isotope": "33S", "quadrupole_coupling_size_MHz": 9.39, "highest_NQR_line_MHz": 4.84}, "I": {"Vzz_1e21_V_per_m2": -217, "asymmetry": 0.08, "Vzz_axis": "at 87° to its shortest bond (to O)", "isotope": "127I", "quadrupole_coupling_size_MHz": 3611, "highest_NQR_line_MHz": 1082}, "O1": {"Vzz_1e21_V_per_m2": 12.0, "asymmetry": 0.06, "isotope": "17O", "quadrupole_coupling_size_MHz": 7.42, "highest_NQR_line_MHz": 2.22}, "O2": {"Vzz_1e21_V_per_m2": 12.4, "asymmetry": 0.04, "isotope": "17O", "quadrupole_coupling_size_MHz": 7.7, "highest_NQR_line_MHz": 2.31}, "O3": {"Vzz_1e21_V_per_m2": 15.0, "asymmetry": 0.56, "isotope": "17O", "quadrupole_coupling_size_MHz": 9.31, "highest_NQR_line_MHz": 2.65}}}, "structure": {"cell": {"a": 10.253, "b": 5.247, "c": 9.277, "beta": 114.6}, "sites": [["Cs", "2a", 0, 0, 0], ["S", "4i", 0.405, 0, 0.261], ["I", "2c", 0, 0, 0.5], ["O", "4i", 0.2916, 0, 0.3137], ["O", "4i", 0.3647, 0, 0.0921], ["O", "8j", 0.0064, 0.2709, 0.33]], "relaxed_in": "r²SCAN", "starting_structure": "a calculated one from the Alexandria database"}, "ground_state": {"method": "r²SCAN", "program": "dft", "energy_above_hull_meV_per_atom": 0, "magnetic_order": "none"}, "notes_on_the_results": {"notes": ["By Löwdin's projections, I's p orbital along the axis of Vzz holds 1.98 electrons, and the two across it 0.75 each on average. These counts move charge from anions to cations, so they compare only between sites with like neighbours, and to about 0.03 electron. In our tests such counts followed large changes of a gradient, but not always those of about 10%."]}, "run_times": {"this_property": ["r²SCAN single point with electric field gradients (12 atoms, 192 k-points): 12 s on 4 vCPUs (AMD EPYC).", "r²SCAN single point (12 atoms, 192 k-points): 18 s on 4 vCPUs (AMD EPYC).", "Together these used 2.0 vCPU-minutes."]}}